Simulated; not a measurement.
{"formula": "LiNb13O33", "space_group": "C2/m", "property": "Bader charges", "method": {"name": "r²SCAN, with Bader's analysis of the density", "program": "our DFT code", "known_error": "In our tests on over 100 crystals, our DFT code's and VASP's mean charges of an element differed by 0.01 e in the median, and by about 0.3 e at most, in perchlorates, where our DFT code's match a calculation with all the electrons."}, "notes": ["Sites are numbered by element in the order of the structure's list, and are given only where an element's atoms differ by 0.05 e or more.", "A Bader charge is not an oxidation state: in a salt it's usually smaller, and in an alloy it also counts how the atoms share the space.", "Our own script averages the atoms' charges, and gives any maximum of the density on a bond between two like atoms of a non-metal or metalloid to those atoms.", "The remaining notes are on the crystal's structure and ground state.", "The gap in r²SCAN is typically 20 to 30% too narrow, by our tests."], "values": {"mean_charges_e": {"Li": 0.95, "Nb": 2.88, "O": -1.17}, "charges_of_unlike_sites_e": {"Nb1": 2.99, "Nb2": 2.82, "Nb3": 2.89, "Nb4": 2.91, "Nb5": 2.84, "Nb6": 2.86, "Nb7": 2.94, "O1": -1.12, "O2": -1.14, "O3": -1.24, "O4": -1.24, "O5": -1.22, "O6": -1.08, "O7": -1.23, "O8": -1.13, "O9": -1.11, "O10": -1.3, "O11": -1.13, "O12": -1.14, "O13": -1.08, "O14": -1.11, "O15": -1.29, "O16": -1.12, "O17": -1.1}, "mean_basin_volumes_Å3": {"Li": 5.0, "Nb": 9.4, "O": 15.6}}, "structure": {"cell": {"a": 22.475, "b": 3.811, "c": 15.458, "beta": 91.85}, "sites": [["Li", "2a", 0, 0, 0], ["Nb", "2d", 0, 0.5, 0.5], ["Nb", "4i", 0.2081, 0, 0.1255], ["Nb", "4i", 0.2754, 0, 0.363], ["Nb", "4i", 0.3448, 0, 0.5957], ["Nb", "4i", 0.3644, 0, 0.0314], ["Nb", "4i", 0.4137, 0, 0.8248], ["Nb", "4i", 0.4295, 0, 0.2714], ["O", "2c", 0, 0, 0.5], ["O", "4i", 0.0709, 0, 0.7467], ["O", "4i", 0.1093, 0, 0.1622], ["O", "4i", 0.152, 0, 0.9969], ["O", "4i", 0.1795, 0, 0.3998], ["O", "4i", 0.2326, 0, 0.2355], ["O", "4i", 0.2493, 0, 0.6375], ["O", "4i", 0.2779, 0, 0.0692], ["O", "4i", 0.3048, 0, 0.4738], ["O", "4i", 0.3188, 0, 0.8892], ["O", "4i", 0.3465, 0, 0.3055], ["O", "4i", 0.3717, 0, 0.7136], ["O", "4i", 0.4006, 0, 0.1341], ["O", "4i", 0.4179, 0, 0.5486], ["O", "4i", 0.4335, 0, 0.9564], ["O", "4i", 0.4652, 0, 0.3801], ["O", "4i", 0.4885, 0, 0.7907]], "relaxed_in": "r²SCAN", "starting_structure": "a calculated one from the Materials Project"}, "ground_state": {"method": "r²SCAN", "program": "our DFT code", "energy_above_hull_meV_per_atom": 22, "magnetic_order": "none"}, "notes_on_the_results": {"notes": ["The basins leave out 3% of the cell, where the density is under 0.001 electrons per bohr³."]}, "run_times": {"this_property": ["Our DFT code, r²SCAN single point with Bader charges (47 atoms, 80 k-points): 30 s on 16 vCPUs (AMD EPYC)."]}}